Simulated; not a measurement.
{"formula": "MnNi6Pt12", "space_group": "R-3", "property": "magnetocrystalline anisotropy and orbital moments", "method": {"name": "r²SCAN with spin–orbit coupling, in the projected form, by second variation, summed by tetrahedra", "program": "dft", "known_error": "On 20 ferromagnetic metals in our tests, given their measured structures and orders, it had the measured easy direction for 16 and the anisotropy constant within a factor of two for 10, but another order can reverse its sign. r²SCAN has no unique form for spins that can tilt. On 60 random magnets with small cells, in the DFT code but with smearing, older PAW data and coarser k-meshes, the spin–orbit part in its multicollinear form, which we trust less, differed from the projected form's by a median of 21%, and had the other sign for 6. In the projected form, second variation came within 10% of self-consistent runs for 56 of the 58 of those that had both."}, "notes": ["The anisotropy field is 2K/M, the magnetic hardness is √(K/μ₀M²), and the bound on the energy product is for a coercivity as large as that field.", "The anisotropy is for 0 K, and includes the dipolar energy. We haven't tested the orbital moments against measurements.", "An element's sites are numbered as they come in the structure.", "The remaining notes are on the crystal's structure and ground state.", "r²SCAN can give a metal moments that are too large, or that the real one lacks, and can choose the wrong order."], "caution": "Some of these results are doubtful; see the notes after them.", "structure": {"cell": {"a": 11.775, "c": 6.631}, "sites": [["Mn", "3a", 0, 0, 0], ["Ni", "18f", 0.0354, 0.2842, 0.3262], ["Pt", "18f", 0.012, 0.1402, 0.665], ["Pt", "18f", 0.0656, 0.5583, 0.6727]], "relaxed_in": "r²SCAN", "starting_structure": "a calculated one from the Alexandria database"}, "values": {"anisotropy_constant_MJ_per_m3": 0.56, "anisotropy_energy_meV_per_magnetic_atom": 0.13, "easy_axis": "c", "direction_is_clear_of_the_k_point_error": true, "anisotropy_field_T": 2.3, "magnetic_hardness_parameter": 1.4, "bound_on_the_energy_product_kJ_per_m3": 71, "spin_magnetisation_T": 0.6, "orbital_moments_μB": {"spins along c": {"Mn": 0.036, "Ni": 0.019, "Pt1": 0.069, "Pt2": 0.088}, "spins along a": {"Mn": 0.04, "Ni": 0.03, "Pt1": 0.061, "Pt2": 0.083}}}, "ground_state": {"method": "r²SCAN", "program": "dft", "energy_above_hull_meV_per_atom": 50, "magnetic_order": "ferromagnetic"}, "notes_on_the_results": {"notes": ["Spin–orbit coupling is added to the collinear state by second variation. In r²SCAN the spin moments within atomic spheres are Mn 3.95, Ni 1.04, Pt1 0.31, Pt2 0.35 μB. The magnetic atoms are taken to be those of Mn and Ni.", "The easy axis is c. Spins at right angles to it, along a, cost 0.132 meV per magnetic atom more, so K = 0.56 MJ/m³, to within about 0.16 from the k-points and how they are summed.", "In meV per magnetic atom, the energy along a less that along c is made of +0.056 from spin–orbit coupling in second variation with smearing, +0.075 from removing the smearing and +0.000 from the dipolar fields between the atoms (without a sample's shape). Half the change in each element's spin–orbit energy is Mn +0.027, Ni −0.121, Pt +0.314. That splits what two elements cause together equally between them, and would add up to the first part if second order were exact. Here the shares add up to +0.220, which is far from it, so they are at best a rough guide to which element causes the anisotropy.", "Orbital moments are means over a site's atoms, projected on orthogonalised (Löwdin) atomic orbitals, in second variation, and positive where parallel to the atom's spin.", "The elements' parts add up to far more than the first part, as second order isn't enough, so second variation may be far off a self-consistent result.", "The dipolar part is summed over the spin density of the run without spin–orbit coupling. It leaves out each atom's field on itself, taking an atom to be all the points that lie nearest to it.", "In its projected form, r²SCAN sees the spin density only along the direction that is being tested, so a tilt of the spins away from that direction has no exchange field.", "By the DFT code's own check, second variation's spin–orbit part may be off even in sign, through terms of higher order in the coupling or too coarse a k-mesh.", "The finest k-mesh has 4,725 points. The directions' energies are summed on it by tetrahedra, which have no smearing but converge more slowly with the k-mesh. The density, the spin and orbital moments and the elements' shares have a Gaussian smearing of 0.1 eV. The PAW data and the cutoff, of 627 eV, are the defaults of the DFT code."]}, "run_times": {"this_property": ["r²SCAN single point (19 atoms, 175 k-points, spin-polarised): 3.9 min on 8 vCPUs (Intel Xeon).", "NumPy and SciPy, dipolar sum over the spin density: 2.4 min on 8 vCPUs (Intel Xeon).", "r²SCAN single point with force-theorem magnetic anisotropy, continued from the converged state, 2 runs (19 atoms, 175 k-points, spin-polarised): 42 min (1,400-point k-mesh for the non-self-consistent bands) and 67 min (4,725-point k-mesh for the non-self-consistent bands) on 8 vCPUs (Intel Xeon).", "Together these used 15 vCPU-hours."]}}